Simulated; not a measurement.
{"formula": "TiNbC2", "space_group": "R-3m", "property": "surface energy and work function", "of": {"face": "(1 0 -1 1)", "termination": "half a plane of Ti, with C at 0.67 Å beneath it as cut"}, "method": {"name": "r²SCAN on a slab", "program": "dft", "known_error": "In our r²SCAN tests, work functions were 0.2 eV too low on average and up to 0.7 (37 faces of 16 crystals), and five elements' mean surface energies within 21% of measurement; compounds' are untested."}, "notes": ["The surface stress is rough: in our test on one face of a metal, it went from 0.8 to 1.9 N/m with the mesh and the thickness.", "The cut leaves half of one plane on each side, and a face that ends in a whole plane can have very different values.", "The slab is bare and stoichiometric. A learned potential (PET-OMat) chose its cut and starting positions, from which r²SCAN relaxed it. A reconstruction may have been missed, and no other thickness was tried."], "caution": "The crystal's structure or ground state is in some doubt; see the notes after the results.", "structure": {"cell": {"a": 3.12, "c": 15.244}, "sites": [["Ti", "3a", 0, 0, 0], ["Nb", "3b", 0, 0, 0.5], ["C", "6c", 0, 0, 0.2518]], "relaxed_in": "r²SCAN", "starting_structure": "a calculated one from the Materials Project", "slab": {"atoms": 48, "thickness_A": 16.0, "surface_cell": {"a": 5.39, "b": 6.24, "gamma": 73.2}}}, "values": {"surface_energy_J_per_m2": 3.07, "work_function_eV": 2.83, "tensile_surface_stress_averaged_over_directions_N_per_m": 0.1, "outer_atoms_move_out_from_slab_middle_A": {"Ti": -0.2}}, "ground_state": {"method": "r²SCAN", "program": "dft", "energy_above_hull_meV_per_atom": 7, "magnetic_order": "none"}, "notes_on_the_results": {"notes": ["The cut breaks 18.6 Ti–C (2.19 Å), 18.6 Ti–Nb (3.11 Å), 18.6 Ti–Ti (3.12 Å), 12.4 Nb–C (2.22 Å) and 12.4 Nb–Nb (3.12 Å) bonds per nm², for the two new faces together.", "Another cut of this face gives 3.39 J/m², as the mean of its two sides.", "Another cut of this face gives 2.98 J/m².", "The remaining notes are on the crystal's structure and ground state.", "The crystal lies 7 meV per atom above another structure of this formula, one from our own calculations in space group I4_1/amd."]}, "run_times": {"this_property": ["The learned potential PET-OMat, first guess at the structure, which DFT may not use (4 atoms): 8 s on 4 vCPUs (Intel Xeon).", "The learned potential PET-OMat, screening and relaxations of candidate slabs, 3 runs (at most 112 atoms): from 18 s (1 face) to 67 s (12 faces) on 16 vCPUs (AMD EPYC), summing to 2.2 min.", "r²SCAN relaxation in a fixed cell (28 atoms, 72 k-points, cell with vacuum, 6 steps): 23 s on 16 vCPUs (AMD EPYC).", "r²SCAN single point, 2 runs: 65 s (4 atoms, 4,860 k-points) and 1.7 min (28 atoms, 162 k-points, cell with vacuum) on 4 vCPUs (Intel Xeon).", "r²SCAN relaxation in a fixed cell, 4 runs (cell with vacuum): from 22 s (24 atoms, 84 k-points, 5 steps) to 76 s (48 atoms, 42 k-points, 7 steps) on 16 vCPUs (AMD EPYC), summing to 3.3 min.", "r²SCAN single point, 6 runs: from 20 s (8 atoms, 2,340 k-points) to 82 s (48 atoms, 99 k-points, cell with vacuum) on 16 vCPUs (AMD EPYC), summing to 4.3 min.", "r²SCAN single point (4 atoms, 4,950 k-points): 44 s on 4 vCPUs (AMD EPYC).", "Together these used 3.0 vCPU-hours.", "These runs were for 5 cuts of its faces together."]}}